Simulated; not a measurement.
{"material": "GaN with Sc on 4.17% of the cation sites, stress-free", "series": ["GaN with 2 X on cation sites, in a cell of 48 formula units, stress-free: the element X changes", "GaN with n Sc on cation sites, in a cell of 48 formula units, stress-free: the number n changes"], "method": "Plane-wave PAW DFT in our DFT code, with static nuclei, in a neutral periodic cell of 48 formula units, Ga46Sc2N48. Structures were searched with the learned potential PET-MAD, which also proposed the steps, and relaxed on r²SCAN+rVV10's forces at the k-point (¼, ¼, ¼). Values in r²SCAN, PBEsol and LDA are each relaxed again in that functional, on its own lattice, and HSE06's are single points on the r²SCAN+rVV10 structures. Energies, gaps and charges are taken on four k-points that include Γ, after a search for lower electronic states, which also tries spin in the main method, and in the others if the gap is narrow. A gap is between the last filled and the first empty level there, a defect's included. The smooth cutoff is centred at 570 eV, or 510 eV in HSE06. The cell's size and c/a are free, and it keeps its hexagonal shape. The cations are in one fixed quasi-random arrangement. Coordinations are Hoppe's effective ones, with their weighted bond lengths. The dopants' and vacancies' sites aren't searched again in the reversed state, so it can differ in energy. Uniform reversal is a climbing elastic band on which the columns of atoms along c are held in step. The atoms are otherwise free. A barrier is its top over the starting state. That top wasn't tested for a second unstable direction, so a lower way may lie beside it. The polarisation is half the charge that a reversal moves along c, by Berry phases. Those phases, and the images' and the reversed state's energies, are at (¼, ¼, ¼). The steepest slope is the field along c at which the band's own path would run downhill throughout. Nothing is relaxed in a field, so it only estimates the intrinsic coercive field. Real films switch by nuclei and moving walls, at lower fields. The free path holds no atoms, and its barrier depends on the cell's size. It was searched with PET-MAD, on which its way between the saddles rests. The other methods have only the saddle that is highest in the main one.", "known_errors": ["The checks against measurements give mean differences, for r²SCAN+rVV10 unless another method is named. Our marks were set beforehand. A value's is in brackets, and changes between compositions or stresses have to be within 50% of their size, with 80% going the right way.", "The polarisation, against the remanent one of AlScN, AlBN, AlYN, AlGdN, GaScN and ZnMgO films: 7% off on 15 values (mark 10%); the changes are 37% off; 6 of 6 go the right way. This met our marks.", "The steepest slope of a uniform reversal's energy against its polarisation, in stress-free cells, against alloy films' coercive fields: 4.0 times as large on 9 values (mark 50%). This missed our marks. In clamped AlScN it's 6 times. Films switch by nuclei and moving walls.", "That slope's relative changes, against those of coercive fields: the changes are 39% off; 12 of 14 go the right way. This met our marks.", "Barriers have no measured values. Other dopants weren't checked, nor the effects of vacancies.", "VASP's r²SCAN+rVV10 differs by 1% on 6 barriers (of 228 meV per formula unit on average).", "In undoped crystals, on 24 barriers (of 409 meV per formula unit on average), the differences from the RPA are 3% for r²SCAN+rVV10, 4% for r²SCAN, 8% for PBEsol, 4% for LDA and 2% for HSE06.", "The free path is searched twice, the second time harder, and the lower sound one is kept. ", "Our DFT code warns that the Berry phases' mesh is coarse, but 2×2×4 k-points changed 7 polarisations by 0.2% at most.", "Another quasi-random arrangement of the dopants changed 12 uniform barriers by 4% on average, and 19 meV per formula unit at most."], "doubts": ["Some of these results are doubtful; see the notes after them."], "starting_state": {"r²SCAN+rVV10": {"a_A": 3.19, "c_A": 5.183, "c_over_a": 1.625, "mean_u": 0.3774, "least_and_most_buckling_of_a_column_A": [0.57, 0.65], "volume_per_cation_site_A3": 22.85, "by_element": {"Ga": {"coordination": 4.0, "bond_A": 1.946, "bader_charge_e": 1.67}, "Sc": {"coordination": 4.0, "bond_A": 2.059, "bader_charge_e": 1.9}, "N": {"coordination": 4.0, "bond_A": 1.949, "bader_charge_e": -1.67}}}, "gap_eV": {"r²SCAN+rVV10": 2.48, "HSE06": 3.36}}, "uniform_reversal": {"by the layered hexagonal structure": {"motion": "Each buckled layer flattens, and buckles the other way.", "barrier_meV_per_formula_unit": {"r²SCAN+rVV10": 450.7, "r²SCAN": 457.2, "PBEsol": 428.9, "LDA": 445.1, "HSE06": 452.2}, "polarisation_uC_per_cm2": {"r²SCAN+rVV10": 132.4, "r²SCAN": 131.8, "PBEsol": 132.1, "LDA": 134.8}, "steepest_slope_as_a_field_there_and_back_MV_per_cm": {"r²SCAN+rVV10": [38.7, 38.6], "r²SCAN": [37.6, 37.6], "PBEsol": [37.0, 37.2], "LDA": [38.9, 38.9]}, "reversed_state's_energy_meV_per_formula_unit": {"r²SCAN+rVV10": 0.0, "r²SCAN": 0.0, "PBEsol": 0.0, "LDA": 0.0}, "r²SCAN+rVV10": {"anions'_mean_travel_against_the_cations_A": 1.271, "effective_charge_of_an_anion_over_that_travel_e": -2.97, "images": {"charge_switched_uC_per_cm2": [0.0, 6.6, 17.2, 35.2, 62.1, 95.3, 132.4, 169.5, 202.7, 229.7, 247.5, 258.2, 264.8], "energy_meV_per_formula_unit": [0.0, 21.8, 80.5, 172.8, 294.2, 405.1, 451.4, 405.3, 294.2, 172.8, 80.6, 21.8, 0.0], "largest_force_left_eV_per_A": 0.06}}, "top": {"r²SCAN+rVV10": {"a_A": 3.32, "c_A": 4.68, "c_over_a": 1.41, "mean_u": 0.5, "least_and_most_buckling_of_a_column_A": [0.0, 0.0], "volume_per_cation_site_A3": 22.33, "by_element": {"Ga": {"coordination": 3.5, "bond_A": 1.942, "bader_charge_e": 1.71}, "Sc": {"coordination": 4.4, "bond_A": 2.094, "bader_charge_e": 1.9}, "N": {"coordination": 3.6, "bond_A": 1.947, "bader_charge_e": -1.71}}}, "gap_eV": {"r²SCAN+rVV10": 1.94, "HSE06": 2.76}}}}, "lowest_free_path_found": {"search": "PET-MAD relaxed 10 paths, towards 1 reversed state. The one that was kept, by its r²SCAN+rVV10 top, began as the route by the layered hexagonal structure, taken by single columns. It has 22 high summits in PET-MAD, of which r²SCAN+rVV10 refined 1.", "barrier_meV_per_formula_unit": {"r²SCAN+rVV10": 116.2, "r²SCAN": 110.1, "PBEsol": 108.6, "LDA": 116.0, "HSE06": 106.5}, "r²SCAN+rVV10": {"barrier_eV_per_cell": 5.58, "barrier_over_the_lowest_uniform_one": 0.26, "columns_at_the_top": {"under a fifth of the way": 15, "on their way": 1, "over four fifths of the way": 8}}, "top": {"r²SCAN+rVV10": {"a_A": 3.208, "c_A": 5.253, "c_over_a": 1.638, "mean_u": 0.4617, "least_and_most_buckling_of_a_column_A": [-0.69, 0.67], "volume_per_cation_site_A3": 23.4, "by_element": {"Ga": {"coordination": 3.9, "bond_A": 1.942, "bader_charge_e": 1.67}, "Sc": {"coordination": 4.0, "bond_A": 2.057, "bader_charge_e": 1.9}, "N": {"coordination": 3.9, "bond_A": 1.946, "bader_charge_e": -1.68}}}, "gap_eV": {"r²SCAN+rVV10": 2.28, "HSE06": 3.15}}}, "changes": {"from": "GaN, stress-free", "the barrier to uniform reversal by the layered hexagonal structure, in meV per formula unit": {"r²SCAN+rVV10": -39.5, "r²SCAN": -38.2, "PBEsol": -39.2, "LDA": -41.9, "HSE06": -37.5, "methods_agree_on_the_sign": "yes"}, "the barrier on the lowest free path found, in meV per formula unit": {"r²SCAN+rVV10": -10.0, "r²SCAN": -9.9, "PBEsol": -9.9, "LDA": -10.6, "HSE06": -9.9, "methods_agree_on_the_sign": "yes"}, "the polarisation that reverses by the layered hexagonal structure, in μC/cm²": {"r²SCAN+rVV10": -1.8, "r²SCAN": -1.7, "PBEsol": -1.6, "LDA": -1.8, "methods_agree_on_the_sign": "yes"}}, "r²SCAN+rVV10_structure_at_the_top_by_the_layered_hexagonal_structure": {"cell_A": [[9.96, 0.0, 0.0], [0.0, 11.5, 0.0], [0.0, 0.0, 9.359]], "fractional_positions": {"Ga": "0.0012 0.0004 0.9679; 0.1670 0.2506 0.9679; 0.0020 0.1670 0.2184; 0.1664 0.4182 0.2181; 0.9976 0.0000 0.4708; 0.1649 0.2548 0.4708; 0.0003 0.1669 0.7203; 0.1664 0.4178 0.7205; 0.9997 0.4998 0.9684; 0.1668 0.7500 0.9673; 0.0023 0.6666 0.2179; 0.1655 0.9155 0.2209; 0.9980 0.4996 0.4703; 0.1635 0.7464 0.4714; 0.9987 0.6662 0.7208; 0.1655 0.9157 0.7178; 0.3328 0.0004 0.9683; 0.4995 0.2493 0.9682; 0.3315 0.1684 0.2213; 0.4984 0.4131 0.2182; 0.5016 0.2535 0.4705; 0.3332 0.1685 0.7173; 0.5005 0.4173 0.7205; 0.3335 0.5002 0.9684; 0.4988 0.7508 0.9707; 0.3304 0.6670 0.2191; 0.4982 0.9192 0.2205; 0.3335 0.5004 0.4703; 0.5018 0.7474 0.4682; 0.3338 0.6666 0.7196; 0.5012 0.9158 0.7180; 0.6662 0.0001 0.9691; 0.8336 0.2489 0.9682; 0.6665 0.1662 0.2184; 0.8351 0.4118 0.2179; 0.6696 0.9996 0.4696; 0.8336 0.2485 0.4705; 0.6664 0.1665 0.7203; 0.8330 0.4160 0.7208; 0.6668 0.4982 0.9714; 0.8345 0.7509 0.9709; 0.8365 0.9203 0.2173; 0.6685 0.4982 0.4674; 0.8345 0.7512 0.4678; 0.6672 0.6662 0.7204; 0.8331 0.9167 0.7214", "Sc": "0.3328 0.0006 0.4705; 0.6672 0.6661 0.2182", "N": "0.0022 0.0022 0.2171; 0.1663 0.2519 0.2179; 0.0013 0.1666 0.4717; 0.1650 0.4200 0.4685; 0.0001 0.0001 0.7216; 0.1663 0.2514 0.7208; 0.0005 0.1671 0.9670; 0.1671 0.4173 0.9702; 0.9987 0.5000 0.2170; 0.1664 0.7494 0.2180; 0.9978 0.6644 0.4716; 0.1566 0.9106 0.4693; 0.9995 0.4996 0.7217; 0.1663 0.7493 0.7207; 0.9999 0.6666 0.9671; 0.1676 0.9166 0.9694; 0.3312 0.0020 0.2236; 0.4988 0.2478 0.2180; 0.3328 0.1782 0.4714; 0.5012 0.4189 0.4707; 0.3331 0.0001 0.7152; 0.5008 0.2505 0.7208; 0.3328 0.1662 0.9672; 0.4992 0.4162 0.9679; 0.3341 0.5004 0.2202; 0.4903 0.7550 0.2181; 0.3330 0.6671 0.4718; 0.5097 0.9117 0.4706; 0.3333 0.4998 0.7184; 0.5012 0.7491 0.7208; 0.3332 0.6663 0.9668; 0.4988 0.9175 0.9679; 0.6669 0.9996 0.2169; 0.8349 0.2467 0.2202; 0.6659 0.1663 0.4684; 0.8337 0.4148 0.4708; 0.6668 0.0004 0.7218; 0.8329 0.2493 0.7185; 0.6666 0.1668 0.9703; 0.8337 0.4152 0.9678; 0.6672 0.4885 0.2173; 0.8434 0.7560 0.2194; 0.6688 0.6646 0.4650; 0.8336 0.9172 0.4707; 0.6672 0.5005 0.7215; 0.8324 0.7501 0.7193; 0.6669 0.6666 0.9735; 0.8337 0.9173 0.9680"}}, "notes_on_the_results": {"doubts": ["The single point of the wurtzite phase gave no value in VASP.", "The single point of the top of the route by the layered hexagonal structure gave no value in VASP.", "The single point of the free path's top gave no value in VASP."]}, "run_times": ["one route's r²SCAN+rVV10 relaxations and elastic bands in our DFT code, with starts and steps from PET-MAD (96 atoms): 808 s on 4 vCPUs (AMD EPYC).", "a search for paths with PET-MAD, and its r²SCAN+rVV10 saddles in our DFT code, 2 runs (96 atoms): 1,495 to 6,380 s each on 16 vCPUs (AMD EPYC).", "r²SCAN+rVV10 single points in our DFT code, with a search for lower electronic states and Bader charges (96 atoms): 287 s on 16 vCPUs (AMD EPYC).", "the phases, bands and saddle relaxed again in r²SCAN, in our DFT code, with steps from PET-MAD (96 atoms): 307 s on 16 vCPUs (AMD EPYC).", "r²SCAN single points in our DFT code, with a search for lower electronic states (96 atoms): 345 s on 8 vCPUs (AMD EPYC).", "the phases, bands and saddle relaxed again in PBEsol, in our DFT code, with steps from PET-MAD (96 atoms): 233 s on 16 vCPUs (AMD EPYC).", "PBEsol single points in our DFT code, with a search for lower electronic states (96 atoms): 151 s on 8 vCPUs (AMD EPYC).", "the phases, bands and saddle relaxed again in LDA, in our DFT code, with steps from PET-MAD (96 atoms): 178 s on 16 vCPUs (AMD EPYC).", "LDA single points in our DFT code, with a search for lower electronic states (96 atoms): 117 s on 8 vCPUs (AMD EPYC).", "HSE06 single points in our DFT code, with a search for lower electronic states (96 atoms): 60 s on one H200.", "r²SCAN+rVV10 single points in our DFT code, with a search for lower electronic states and Berry phases (96 atoms): 385 s on 8 vCPUs (AMD EPYC).", "r²SCAN single points in our DFT code, with a search for lower electronic states and Berry phases (96 atoms): 461 s on 8 vCPUs (AMD EPYC).", "PBEsol single points in our DFT code, with a search for lower electronic states and Berry phases (96 atoms): 122 s on 8 vCPUs (AMD EPYC).", "LDA single points in our DFT code, with a search for lower electronic states and Berry phases (96 atoms): 94 s on 8 vCPUs (AMD EPYC)."]}